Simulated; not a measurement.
{"formula": "Ag6NbF12", "space_group": "R-3", "property": "Bader charges", "method": {"name": "r²SCAN, with Bader's analysis of the density", "program": "our DFT code", "known_error": "In our tests on over 100 crystals, our DFT code's and VASP's mean charges of an element differed by 0.01 e in the median, and by about 0.3 e at most, in perchlorates, where our DFT code's match a calculation with all the electrons."}, "notes": ["A Bader charge is not an oxidation state: in a salt it's usually smaller, and in an alloy it also counts how the atoms share the space.", "Our own script averages the atoms' charges, and gives any maximum of the density on a bond between two like atoms of a non-metal or metalloid to those atoms.", "Electrons between the atoms, as in an electride, count as an atom's unless the density has a maximum there.", "The remaining notes are on the crystal's structure and ground state.", "Without a U, r²SCAN can turn an insulating oxide or halide with moments into a metal.", "r²SCAN can give a metal moments that are too large, or that the real one lacks, and can choose the wrong order."], "caution": "The crystal's structure or ground state is in some doubt; see the notes after the results.", "structure": {"cell": {"a": 10.246, "c": 9.938}, "sites": [["Ag", "18f", 0.0298, 0.2395, 0.6383], ["Nb", "3a", 0, 0, 0], ["F", "18f", 0.0146, 0.2304, 0.3933], ["F", "18f", 0.057, 0.1732, 0.8903]], "relaxed_in": "r²SCAN", "starting_structure": "a calculated one from the Alexandria database"}, "values": {"mean_charges_e": {"Ag": 0.88, "Nb": 3.14, "F": -0.7}, "mean_basin_volumes_Å3": {"Ag": 19.9, "Nb": 8.6, "F": 14.4}}, "ground_state": {"method": "r²SCAN", "program": "our DFT code", "energy_above_hull_meV_per_atom": 39, "magnetic_order": "ferromagnetic", "kind_of_order_is_decided_in_this_method": false}, "notes_on_the_results": {"notes": ["The remaining notes are on the crystal's structure and ground state.", "The magnetic order is undecided, since a rougher run with opposed spins, which are slight within the atomic spheres, ended near or below parallel spins and wasn't followed up.", "The ground state's Fermi level lies about 0.2 eV below a gap of about 1.6 eV, with 1 hole between them for every 19 atoms."]}, "run_times": {"this_property": ["Our DFT code, r²SCAN single point with Bader charges (19 atoms, 320 k-points, spin-polarised): 58 s on 16 vCPUs (AMD EPYC)."]}}